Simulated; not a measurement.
{"formula": "MgNi2IrO6", "space_group": "R3", "property": "Bader charges", "method": {"name": "r²SCAN+U (U = 2.4 eV on Ni), with Bader's analysis of the density", "program": "our DFT code", "known_error": "In our tests on over 100 crystals, our DFT code's and VASP's mean charges of an element differed by 0.01 e in the median, and by about 0.3 e at most, in perchlorates, where our DFT code's match a calculation with all the electrons."}, "notes": ["Sites are numbered by element in the order of the structure's list, and are given only where an element's atoms differ by 0.05 e or more.", "A Bader charge is not an oxidation state: in a salt it's usually smaller, and in an alloy it also counts how the atoms share the space.", "Our own script averages the atoms' charges, and gives any maximum of the density on a bond between two like atoms of a non-metal or metalloid to those atoms.", "The values leave out spin–orbit coupling.", "The remaining notes are on the crystal's structure and ground state.", "The ground state's two gaps alone don't show whether spin–orbit coupling has inverted the bands.", "With spin–orbit coupling a gap in r²SCAN+U is usually too narrow, unless the bands are inverted, so it needn't be nearer the real one than the gap without.", "The magnetic orders were compared without spin–orbit coupling, which is strong on Ir, and can change which is lowest.", "r²SCAN+U can choose the wrong magnetic order, or give one to a crystal that really has none."], "caution": "The crystal's structure or ground state is in some doubt; see the notes after the results.", "structure": {"cell": {"a": 5.07, "c": 13.724}, "sites": [["Mg", "3a", 0, 0, 0], ["Ni", "3a", 0, 0, 0.2034], ["Ni", "3a", 0, 0, 0.7083], ["Ir", "3a", 0, 0, 0.5094], ["O", "9b", 0.0074, 0.3596, 0.7725], ["O", "9b", 0.0379, 0.6679, 0.2681]], "relaxed_in": "r²SCAN+U (U = 2.4 eV on Ni)", "starting_structure": "a calculated one from the Alexandria database"}, "values": {"mean_charges_e": {"Mg": 1.76, "Ni": 1.36, "Ir": 2.21, "O": -1.12}, "charges_of_unlike_sites_e": {"O1": -1.08, "O2": -1.15}, "mean_basin_volumes_Å3": {"Mg": 4.6, "Ni": 8.6, "Ir": 10.7, "O": 11.6}}, "ground_state": {"method": "r²SCAN+U", "program": "our DFT code", "energy_above_hull_meV_per_atom": 37, "magnetic_order": "ferrimagnetic"}, "notes_on_the_results": {"notes": ["The remaining notes are on the crystal's structure and ground state.", "The crystal has moments on Ir, which has no U, and in our tests on such compounds the gap in r²SCAN+U was typically a third of HSE06's."]}, "run_times": {"this_property": ["Our DFT code, r²SCAN+U single point with Bader charges (10 atoms, 432 k-points, spin-polarised): 29 s on 16 vCPUs (AMD EPYC)."]}}